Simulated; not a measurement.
{"formula": "Tl2TiF6", "space_group": "P-3m1", "property": "infrared spectrum", "method": {"name": "r²SCAN, from the harmonic vibrations at Γ and the Born charges", "program": "dft", "known_error": "In our tests of r²SCAN on 200 measured infrared and Raman lines of 41 crystals, half of the frequencies were within 1.6% and nine in ten within 7%, soft ones worst, but no intensity was compared with a measurement."}, "notes": ["By symmetry, the optical modes are 3A1g + 4Eg, seen in Raman spectra alone; 3A2u + 4Eu, seen in infrared spectra alone; and A1u + A2g, seen in neither.", "Only a few kinds of bond are examined in naming a mode's motion, so it may also stretch others.", "The lines are at their harmonic, transverse frequencies. Stability away from Γ wasn't calculated. Intensities are areas, averaged over directions and for a mole of the formula as it's written. A relative one has the largest as 100, and is null where symmetry forbids the line. Brackets give the direction of the field that is absorbed. Only the main shares of the kinetic energy are given.", "The values leave out spin–orbit coupling.", "The remaining notes are on the crystal's structure and ground state.", "The gap of a halide in r²SCAN is typically 25 to 35% too narrow, by our tests."], "values": {"infrared_active_lines": 7, "strongest_line_cm-1": 543, "its_intensity_km_per_mol": 1955, "total_intensity_km_per_mol": 3646, "highest_polar_longitudinal_frequency_cm-1": 642, "lines": [{"frequency_cm-1": 37, "symmetry": "A1g", "relative_intensity": null, "raman_active": true, "kinetic_energy": "Tl 100%"}, {"frequency_cm-1": 47, "symmetry": "A2u (∥ c)", "relative_intensity": 7, "raman_active": false, "kinetic_energy": "F 55%, Tl 28%, Ti 17%", "motion": "shifts TiF₆ groups"}, {"frequency_cm-1": 51, "symmetry": "Eg", "relative_intensity": null, "raman_active": true, "kinetic_energy": "Tl 98%"}, {"frequency_cm-1": 59, "symmetry": "Eu (⊥ c)", "relative_intensity": 19, "raman_active": false, "kinetic_energy": "F 58%, Tl 28%", "motion": "shifts TiF₆ groups"}, {"frequency_cm-1": 65, "symmetry": "Eg", "relative_intensity": null, "raman_active": true, "kinetic_energy": "F 98%", "motion": "turns TiF₆ groups"}, {"frequency_cm-1": 70, "symmetry": "A2g", "relative_intensity": null, "raman_active": false, "kinetic_energy": "F 100%", "motion": "turns TiF₆ groups"}, {"frequency_cm-1": 155, "symmetry": "Eu (⊥ c)", "relative_intensity": 0, "raman_active": false, "kinetic_energy": "F 100%", "motion": "bends TiF₆ groups"}, {"frequency_cm-1": 175, "symmetry": "A1u", "relative_intensity": null, "raman_active": false, "kinetic_energy": "F 100%", "motion": "bends TiF₆ groups"}, {"frequency_cm-1": 247, "symmetry": "A2u (∥ c)", "relative_intensity": 4, "raman_active": false, "kinetic_energy": "F 67%, Ti 33%", "motion": "bends TiF₆ groups"}, {"frequency_cm-1": 260, "symmetry": "Eg", "relative_intensity": null, "raman_active": true, "kinetic_energy": "F 100%", "motion": "bends TiF₆ groups"}, {"frequency_cm-1": 275, "symmetry": "A1g", "relative_intensity": null, "raman_active": true, "kinetic_energy": "F 100%", "motion": "bends TiF₆ groups"}, {"frequency_cm-1": 278, "symmetry": "Eu (⊥ c)", "relative_intensity": 10, "raman_active": false, "kinetic_energy": "F 69%, Ti 31%", "motion": "bends TiF₆ groups"}, {"frequency_cm-1": 446, "symmetry": "Eg", "relative_intensity": null, "raman_active": true, "kinetic_energy": "F 100%", "motion": "stretches Ti–F antisymmetrically"}, {"frequency_cm-1": 527, "symmetry": "A2u (∥ c)", "relative_intensity": 46, "raman_active": false, "kinetic_energy": "F 58%, Ti 42%", "motion": "stretches Ti–F antisymmetrically"}, {"frequency_cm-1": 543, "symmetry": "Eu (⊥ c)", "relative_intensity": 100, "raman_active": false, "kinetic_energy": "F 53%, Ti 47%", "motion": "stretches Ti–F antisymmetrically"}, {"frequency_cm-1": 590, "symmetry": "A1g", "relative_intensity": null, "raman_active": true, "kinetic_energy": "F 100%", "motion": "stretches Ti–F symmetrically"}]}, "structure": {"cell": {"a": 5.923, "c": 4.777}, "sites": [["Tl", "2d", "1/3", "2/3", 0.311], ["Ti", "1a", 0, 0, 0], ["F", "6i", 0.1515, 0.8485, 0.7797]], "relaxed_in": "r²SCAN", "starting_structure": "a calculated one from the Materials Project"}, "ground_state": {"method": "r²SCAN", "program": "dft", "energy_above_hull_meV_per_atom": 0, "magnetic_order": "none"}, "notes_on_the_results": {"notes": ["The Born charges, as means over directions and each element's atoms, are 1.84 for Tl, 4.72 for Ti and −1.40 for F. A line's dipole needn't follow from the mean Born charges, since their principal values run from −2.28 to −0.79 for F."]}, "run_times": {"this_property": ["r²SCAN DFPT Γ-point phonons, permittivity and Born charges with their ground state (9 atoms, 80 k-points, further k-points of its own for the field's response): 17 s on 16 vCPUs (AMD EPYC)."]}}